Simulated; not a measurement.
{"formula": "Bi4Si3O12", "space_group": "I-43d", "property": "the electronic and static permittivities, Born charges and optical vibrations at Γ", "method": {"name": "the dielectric response, starting from the crystal as relaxed in HSE06", "program": "our DFT code", "run_in": "HSE06", "as_run": ["Our DFT code calculated the response to a field and the vibrations at Γ by perturbation theory in HSE06, for the relaxed crystal. The force constants come from a coarser k-mesh than usual, and are corrected by the change that r²SCAN shows between the two."], "by_quantity": ["birefringence: HSE06, of the electrons alone, at long wavelengths; in size", "refractive index: HSE06, of the electrons alone, at long wavelengths"], "in_general": "Perturbation theory gives the electronic permittivity and, except in most magnets, the Born charges. Where it can't take the ground state's functional, another stands in. Harmonic vibrations give the ions' part. Against measurements, r²SCAN's electronic permittivity was typically 5% off (HSE06's 2%), at worst 31% high or 66% low, and the top frequency 3%. Across 120 crystals, r²SCAN's static permittivity was typically 4% off below 20, and 21% above. Our DFT code gives the electrons' response and force constants. A repeat uses VASP. Our own scripts take slopes where runs give only forces or Berry phases, impose symmetry and sum rules, find the modes, and apply Gonze and Lee's formulas."}, "notes": ["Our DFT code calculated the response to a field and the vibrations at Γ by perturbation theory in HSE06, for the relaxed crystal. The force constants come from a coarser k-mesh than usual, and are corrected by the change that r²SCAN shows between the two."], "structure": {"cell": {"a": 10.359}, "sites": [["Bi", "16c", 0.0871, 0.0871, 0.0871], ["Si", "12a", 0.375, 0, 0.25], ["O", "48e", 0.0384, 0.1169, 0.6899]], "relaxed_in": "HSE06", "starting_structure": "a measured one from the Crystallography Open Database"}, "values": {"electronic_permittivity": 3.68, "static_permittivity": 14.5, "refractive_index": 1.918, "birefringence": 0, "lowest_optical_vibration_at_Γ_in_cm⁻¹": 54, "highest_vibration_at_Γ_without_the_longitudinal_shift_in_cm⁻¹": 991, "highest_vibration_at_Γ_with_the_longitudinal_shift_in_cm⁻¹": 1003}, "notes_on_the_results": {"notes": ["Electronic permittivity ε∞, with the ions held: 3.68. Well below the gap and above the vibrations, the mean gives a refractive index of 1.918.", "Born charges in e, as means over directions: Bi +4.19 (principal values +3.49, +4.54 and +4.54), Si +3.68, O −2.32 (principal values −3.51, −2.30 and −1.14).", "Static permittivity, with the ions free and the cell held: 14.5. Of the 10.9 that the ions add to the mean, 6.04 comes from the vibration at 168 cm⁻¹ (kinetic energy 66% O, 17% Si and 17% Bi) and 0.98 from that at 65 cm⁻¹ (88% Bi). The polar vibrations' mean frequency, weighted by what each adds and taken over inverse squares, is 145 cm⁻¹.", "Optical vibrations at Γ, without the longitudinal shift, run from 54 to 991 cm⁻¹, and number 111. The lowest one's kinetic energy is 85% Bi and 13% O, and the highest one's 61% O and 39% Si. With the field that a long polar wave brings, the highest frequency in any direction is 1003 cm⁻¹."]}, "run_times": {"this_calculation": ["Our DFT code, HSE06 DFPT Γ-point phonons with their ground state (38 atoms, 2×2×2 k-mesh): 13 min on 32 vCPUs (AMD EPYC).", "Our DFT code, r²SCAN DFPT Γ-point phonons with their ground state, 2 runs (38 atoms): 5.8 min (2×2×2 k-mesh) and 8.2 min (3×3×3 k-mesh) on 16 vCPUs (AMD EPYC).", "Our DFT code, HSE06 single point (38 atoms, 2×2×2 k-mesh): 65 s on 16 vCPUs (AMD EPYC).", "Our DFT code, HSE06 DFPT permittivity and Born charges with their ground state (38 atoms, 2×2×2 k-mesh): 3.7 min on 32 vCPUs (AMD EPYC).", "Together these used 13 vCPU-hours."]}}